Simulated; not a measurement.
{"material": "amorphous SiO₂/largely crystalline HfO₂ with an oxide layer of 75% Sc and 25% P", "family": "dipole layers between amorphous silica and largely crystalline hafnia", "design": {"dopant": "P", "codopant": "Sc", "share": 75}, "added_cations_1e14_per_cm2": {"P": 1.81, "Sc": 5.44}, "method": "Learned potentials made this structure. NEP89 quenched the two films, and PET-MAD relaxed them, and then, with every mass set to 25 u, melted the middle of the stack at 5000 K, held it at 3200 K for 4.5 ps, cooled it to 1400 K in 9 ps and then to 100 K, and relaxed it. r²SCAN at 500 eV (PAW, Γ point, dipole correction) then relaxed it for up to 12 steps, towards 0.12 eV/Å. Atoms tagged 0 stayed where the potentials put them, and those tagged 2 moved as one body. The undoped stacks' and crystalline oxides' values were calculated beforehand in the DFT code, with the same PAW files. A threshold shift is the vacuum step of a blank, which is the same stack with a layer of HfO₂, less this stack's. In trials with P alone, no chain of bonds joined the silica to the hafnia in 3 of 16 cells. The shift of such a cell is that of two separate faces with the oxide between them, and not of a bonded gate stack.", "check_against_measurements": "This method missed its check: for six elements, differences between mean shifts were 0.32 V off, where 0.25 was allowed and predicting no change gives 0.44. That supports a large change's direction, and not its size. The other quantities are unchecked. No measured shift was compared for P. Measured with Sc alone, in other stacks: −0.05 V for a whole film of its oxide, with fixed charge taken out (Adachi et al., ECS Transactions 11(4), 157, 2007).", "limits": "There is no silicon channel, gate metal or fixed charge, and the layer was put at the interface by hand. The potentials have no explicit long-range electrostatics. PET-MAD's energies favour large dipoles more than r²SCAN's do, so it probably exaggerates differences between layers. The slab's free faces can set its gap. The melt's height is fixed by an assumed volume for each oxide, which the added thickness mostly repeats.", "note": "This is one small glass. Its step scatters from glass to glass by 0.6 to 1.2 V, depending on the layer, so only the mean of many is a prediction. A state's shares are as the DFT code divides it among the atoms, and another division would give other shares.", "zero_of_the_shifts": "The blank only adds HfO₂ to HfO₂, which should shift nothing, yet its vacuum step lies 0.26 ± 0.05 V from that of the stack with no layer, for an unknown cause. So the zero of these shifts is unsure by about that much, and those from the blank were mostly more negative than the measured ones. This layer's mean shift is negative from the blank and positive from the stack with no layer, so the calculation doesn't show which way it moves a threshold.", "threshold_shift_of_all_cells_V": {"mean": -0.219, "standard_error": 0.077, "cells": 128, "mean_from_the_stack_with_no_layer": 0.046}, "r2SCAN": {"vacuum_step_hafnia_less_silica_eV": 0.442, "slab_gap_eV": 3.713, "highest_filled_state_shares": {"O": 0.95, "Si": 0.0, "Hf": 0.05, "Sc": 0.0, "P": 0.0}, "lowest_empty_state_shares": {"O": 0.7, "Si": 0.25, "Hf": 0.0, "Sc": 0.04, "P": 0.0}, "threshold_shift_V": -1.732, "largest_force_left_eV_per_angstrom": 0.07, "dopants": {"P": {"effective_coordination_number": 3.97, "oxygen_bond_angstrom": 1.538, "share_of_its_oxygens_on_Si": 0.0, "share_of_its_oxygens_on_Hf": 0.38}, "Sc": {"effective_coordination_number": 4.55, "oxygen_bond_angstrom": 2.055, "share_of_its_oxygens_on_Si": 0.0, "share_of_its_oxygens_on_Hf": 0.63}}, "Si_O_Si_bridges": 48, "oxygens_on_one_Si": 0, "O_O_bonds": 0}, "structure_from_the_learned_potentials": {"cell_angstrom": [10.5, 10.5, 29.0], "elements": "O O O Si O Si Si Si Si O O O Si O O Si O O Si O Si O O Si O Si O Si O Si O O O O O Si O O Si O Si O O O O O O Si O O O O O O O Si O Si Si Si Si O Si O O O O O Si O O O O Hf O Hf Hf O O O O O O O O O Hf Hf O O O Hf O Hf O O O O Hf O Hf O O O Hf O Hf Hf O O O O Hf Hf Hf O Hf Hf O Hf O O O Hf Hf Hf O O O Hf O Hf O O O O O O O O Hf O O O O O O Sc O Sc O Sc O Sc O Sc P O O O P O O O O Sc", "tags": "1010011110010111110000110000100011111101010100100001000111101011010101002212212212222111212111222221221121112122122111121111221212211121211112221111111111111111111111", "positions_angstrom": [[2.973, 5.344, 10.014], [8.64, 5.703, 7.477], [2.203, 9.798, 9.122], [5.654, 4.928, 6.667], [6.681, 10.021, 8.776], [5.959, 0.946, 9.041], [0.66, 4.263, 11.785], [2.674, 6.326, 11.289], [1.674, 4.842, 9.149], [6.353, 4.644, 8.113], [8.553, 8.902, 7.358], [0.984, 2.735, 12.294], [1.719, 0.686, 8.458], [8.205, 0.926, 11.92], [7.805, 6.224, 11.83], [9.231, 10.326, 11.338], [4.604, 0.693, 9.915], [0.267, 0.199, 11.81], [2.967, 1.622, 5.889], [2.766, 3.223, 5.578], [8.082, 9.222, 8.856], [2.188, 3.916, 7.946], [7.946, 7.857, 9.734], [1.356, 1.398, 11.392], [8.873, 7.211, 5.33], [7.969, 4.474, 8.324], [9.904, 9.843, 5.318], [2.728, 4.519, 6.531], [9.676, 4.627, 12.22], [0.227, 0.651, 5.859], [0.451, 7.987, 6.699], [4.494, 1.259, 5.395], [7.298, 3.507, 12.009], [9.122, 10.15, 9.732], [8.367, 4.546, 9.869], [2.825, 8.335, 9.306], [1.309, 1.564, 9.778], [6.318, 8.28, 11.734], [8.563, 2.838, 5.936], [2.868, 1.169, 11.862], [8.208, 5.837, 5.906], [6.875, 1.928, 9.953], [2.876, 1.287, 7.483], [1.564, 2.736, 18.118], [8.455, 3.114, 7.55], [5.592, 3.574, 5.802], [1.685, 5.45, 12.244], [9.53, 8.482, 6.145], [0.432, 0.506, 7.474], [6.58, 5.996, 5.859], [1.726, 0.815, 5.196], [1.988, 7.641, 10.562], [4.114, 5.325, 6.793], [0.811, 6.047, 8.485], [7.326, 1.817, 5.52], [7.779, 7.751, 11.346], [4.226, 9.607, 12.093], [4.343, 0.623, 11.532], [4.745, 8.237, 11.423], [1.43, 6.865, 7.233], [6.994, 1.974, 11.579], [1.761, 5.754, 6.082], [8.254, 4.704, 11.474], [0.685, 4.121, 10.176], [8.563, 4.352, 5.25], [4.009, 6.901, 12.021], [5.712, 1.647, 7.634], [4.373, 8.296, 9.827], [5.797, 2.002, 6.063], [8.91, 8.818, 12.012], [2.737, 7.598, 7.864], [9.898, 2.016, 5.555], [8.201, 3.04, 21.99], [9.675, 10.039, 23.375], [4.484, 7.343, 18.596], [9.676, 3.039, 23.375], [1.837, 8.289, 22.272], [6.744, 8.415, 20.095], [0.47, 4.787, 23.742], [2.95, 6.539, 21.987], [8.188, 3.817, 15.881], [5.671, 6.541, 21.793], [8.529, 1.29, 23.803], [3.278, 4.789, 23.801], [8.199, 6.542, 21.991], [3.472, 8.256, 16.451], [5.817, 3.105, 19.732], [0.61, 6.153, 16.15], [0.47, 8.29, 23.745], [6.191, 5.67, 17.587], [5.67, 10.039, 21.794], [2.521, 8.04, 18.301], [4.568, 4.864, 19.641], [10.023, 6.718, 19.733], [0.424, 3.038, 21.787], [5.718, 1.289, 23.75], [2.952, 3.039, 21.986], [8.53, 8.291, 23.804], [4.424, 3.038, 23.377], [2.63, 5.955, 17.418], [7.088, 1.29, 22.279], [3.277, 1.29, 23.8], [0.734, 4.376, 15.464], [0.774, 0.259, 14.907], [7.089, 4.79, 22.277], [4.21, 0.8, 16.762], [6.06, 6.517, 19.584], [0.241, 9.963, 19.702], [0.421, 10.038, 21.788], [7.04, 4.755, 20.156], [0.422, 6.54, 21.788], [8.531, 4.792, 23.802], [4.68, 6.6, 16.547], [7.086, 8.291, 22.28], [1.84, 4.788, 22.272], [1.612, 1.129, 20.127], [2.974, 4.284, 18.612], [2.869, 1.015, 18.3], [9.611, 4.441, 18.974], [4.421, 10.039, 23.378], [1.61, 8.302, 20.127], [6.833, 3.062, 17.996], [1.577, 4.592, 20.074], [8.034, 4.793, 17.685], [1.838, 1.29, 22.271], [9.675, 6.54, 23.374], [8.185, 6.687, 18.764], [5.719, 4.789, 23.747], [0.524, 7.181, 18.067], [4.422, 6.538, 23.377], [5.674, 3.038, 21.793], [7.63, 10.154, 19.457], [5.585, 1.435, 12.2], [6.874, 1.375, 20.216], [3.277, 8.289, 23.799], [3.625, 9.742, 18.807], [0.47, 1.29, 23.742], [9.443, 8.501, 20.269], [9.03, 9.555, 18.046], [9.538, 1.122, 19.604], [0.231, 2.863, 19.644], [2.949, 10.04, 21.987], [8.198, 10.04, 21.99], [5.718, 8.289, 23.752], [4.025, 2.385, 19.188], [9.465, 2.518, 14.11], [6.55, 0.05, 17.868], [10.117, 0.027, 16.581], [4.255, 5.26, 15.044], [4.961, 9.495, 17.288], [1.235, 10.063, 17.867], [0.934, 2.544, 14.832], [6.181, 8.019, 16.362], [0.126, 9.089, 14.087], [9.087, 6.213, 16.413], [8.183, 7.99, 16.831], [8.746, 2.466, 15.447], [5.394, 2.985, 14.997], [7.682, 1.365, 15.56], [0.919, 7.458, 14.746], [4.096, 3.725, 15.312], [9.905, 2.06, 16.457], [3.961, 3.62, 16.866], [9.232, 9.057, 15.451], [2.915, 3.074, 14.606], [5.982, 1.872, 16.598]]}, "structure_after_r2SCAN": {"cell_angstrom": [10.5, 10.5, 29.0], "elements": "O O O Si O Si Si Si Si O O O Si O O Si O O Si O Si O O Si O Si O Si O Si O O O O O Si O O Si O Si O O O O O O Si O O O O O O O Si O Si Si Si Si O Si O O O O O Si O O O O Hf O Hf Hf O O O O O O O O O Hf Hf O O O Hf O Hf O O O O Hf O Hf O O O Hf O Hf Hf O O O O Hf Hf Hf O Hf Hf O Hf O O O Hf Hf Hf O O O Hf O Hf O O O O O O O O Hf O O O O O O Sc O Sc O Sc O Sc O Sc P O O O P O O O O Sc", "tags": "1010011110010111110000110000100011111101010100100001000111101011010101002212212212222111212111222221221121112122122111121111221212211121211112221111111111111111111111", "positions_angstrom": [[2.987, 5.351, 9.995], [8.64, 5.703, 7.477], [2.193, 9.79, 9.109], [5.654, 4.928, 6.667], [6.681, 10.021, 8.776], [5.953, 0.944, 9.044], [0.657, 4.255, 11.782], [2.688, 6.312, 11.29], [1.68, 4.845, 9.152], [6.353, 4.644, 8.113], [8.553, 8.902, 7.358], [0.891, 2.704, 12.242], [1.719, 0.686, 8.458], [8.179, 0.882, 11.865], [7.769, 6.218, 11.803], [9.234, 10.315, 11.3], [4.595, 0.685, 9.903], [0.264, 0.177, 11.755], [2.967, 1.622, 5.889], [2.766, 3.223, 5.578], [8.082, 9.222, 8.856], [2.188, 3.916, 7.946], [7.942, 7.848, 9.712], [1.341, 1.392, 11.376], [8.873, 7.211, 5.33], [7.969, 4.474, 8.324], [9.904, 9.843, 5.318], [2.728, 4.519, 6.531], [9.683, 4.678, 12.2], [0.227, 0.651, 5.859], [0.451, 7.987, 6.699], [4.494, 1.259, 5.395], [7.312, 3.492, 11.992], [9.143, 10.142, 9.696], [8.372, 4.542, 9.863], [2.823, 8.33, 9.311], [1.308, 1.57, 9.759], [6.32, 8.307, 11.7], [8.563, 2.838, 5.936], [2.856, 1.186, 11.835], [8.208, 5.837, 5.906], [6.866, 1.939, 9.936], [2.876, 1.287, 7.483], [1.222, 2.658, 17.795], [8.455, 3.114, 7.55], [5.592, 3.574, 5.802], [1.718, 5.411, 12.229], [9.53, 8.482, 6.145], [0.432, 0.506, 7.474], [6.58, 5.996, 5.859], [1.726, 0.815, 5.196], [1.992, 7.627, 10.561], [4.114, 5.325, 6.793], [0.811, 6.047, 8.485], [7.326, 1.817, 5.52], [7.768, 7.741, 11.323], [4.214, 9.614, 12.074], [4.33, 0.632, 11.523], [4.743, 8.245, 11.416], [1.43, 6.865, 7.233], [6.991, 1.965, 11.565], [1.761, 5.754, 6.082], [8.254, 4.703, 11.474], [0.688, 4.126, 10.169], [8.563, 4.352, 5.25], [4.021, 6.903, 12.006], [5.712, 1.647, 7.634], [4.372, 8.296, 9.818], [5.797, 2.002, 6.063], [8.919, 8.802, 11.966], [2.737, 7.598, 7.864], [9.898, 2.016, 5.555], [7.803, 2.988, 21.716], [9.277, 9.987, 23.101], [4.136, 7.316, 18.306], [9.279, 2.987, 23.101], [1.44, 8.237, 21.998], [6.365, 8.367, 19.806], [0.073, 4.735, 23.468], [2.553, 6.487, 21.713], [7.86, 3.762, 15.606], [5.274, 6.489, 21.519], [8.132, 1.238, 23.529], [2.881, 4.737, 23.527], [7.801, 6.49, 21.717], [3.106, 8.211, 16.184], [5.453, 3.05, 19.465], [0.25, 6.097, 15.935], [0.072, 8.238, 23.471], [5.843, 5.634, 17.304], [5.273, 9.987, 21.52], [2.152, 7.999, 18.033], [4.203, 4.821, 19.352], [9.635, 6.69, 19.482], [0.026, 2.986, 21.513], [5.321, 1.237, 23.476], [2.555, 2.987, 21.712], [8.132, 8.239, 23.53], [4.027, 2.986, 23.103], [2.267, 5.914, 17.174], [6.69, 1.238, 22.005], [2.88, 1.238, 23.526], [0.433, 4.306, 15.338], [0.506, 0.217, 14.795], [6.692, 4.738, 22.003], [3.852, 0.753, 16.506], [5.686, 6.47, 19.309], [-0.121, 9.912, 19.456], [0.024, 9.986, 21.514], [6.67, 4.7, 19.872], [0.024, 6.488, 21.514], [8.133, 4.74, 23.528], [4.33, 6.553, 16.281], [6.688, 8.239, 22.006], [1.442, 4.736, 21.998], [1.235, 1.089, 19.851], [2.615, 4.232, 18.339], [2.515, 0.956, 18.045], [9.248, 4.376, 18.698], [4.024, 9.987, 23.104], [1.218, 8.24, 19.853], [6.48, 2.999, 17.72], [1.21, 4.5, 19.787], [7.67, 4.731, 17.428], [1.441, 1.238, 21.997], [9.277, 6.488, 23.1], [7.82, 6.63, 18.492], [5.322, 4.737, 23.473], [0.139, 7.127, 17.808], [4.025, 6.486, 23.103], [5.276, 2.986, 21.519], [7.266, 10.102, 19.199], [5.581, 1.434, 12.176], [6.498, 1.322, 19.936], [2.879, 8.237, 23.525], [3.262, 9.682, 18.55], [0.072, 1.238, 23.468], [9.049, 8.471, 19.994], [8.627, 9.471, 17.763], [9.169, 1.058, 19.302], [-0.129, 2.8, 19.348], [2.552, 9.988, 21.714], [7.801, 9.988, 21.717], [5.32, 8.237, 23.478], [3.664, 2.331, 18.921], [9.265, 2.448, 13.951], [6.193, -0.003, 17.585], [9.725, -0.027, 16.377], [3.972, 5.202, 14.754], [4.593, 9.43, 17.025], [0.868, 9.996, 17.624], [0.686, 2.458, 14.811], [5.815, 7.974, 16.064], [-0.065, 9.02, 13.949], [8.722, 6.14, 16.14], [7.823, 7.914, 16.566], [8.455, 2.416, 15.236], [5.094, 2.916, 14.754], [7.405, 1.298, 15.28], [0.658, 7.335, 14.498], [3.814, 3.68, 15.069], [9.542, 2.026, 16.321], [3.661, 3.617, 16.616], [8.97, 8.959, 15.216], [2.622, 3.026, 14.384], [5.678, 1.766, 16.354]]}, "run_times": ["melt and quench of 2 cells with the learned potential PET-MAD, 64 runs (166 atoms): 2,189 to 5,757 s each on 4 vCPUs (AMD EPYC, Intel Xeon).", "r²SCAN relaxation, 128 runs (166 atoms): 149 to 872 s each on 16 vCPUs (AMD EPYC, Intel Xeon).", "HSE06 single point, 4 runs (166 atoms): 520 to 951 s each on 16 vCPUs (AMD EPYC, Intel Xeon)."]}